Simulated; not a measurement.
{"material": "amorphous Al₀.₇Ti₀.₃O₁.₆₅ on monolayer WS₂", "family": "amorphous insulators on monolayer channels", "design": {"channel": "WS2", "host": "Al", "guest": "Ti", "share": 0.3, "nitrogen": 0}, "what": "one periodic stack of amorphous Al₀.₇Ti₀.₃O₁.₆₅ and monolayer WS₂, with two interfaces", "formula": "Al34Ti15W12H8O85S24", "method": "A stack is periodic, with one perfect trigonal prismatic sheet of 12 formula units between the two faces of a film of the insulator. The film was melted and quenched alone by the learned potential PET-MAD, with every mass set to 25 u, and four hydrogens on each face, which extra anions balance (two H₂O in an oxide). Restraints kept it within 21 Å, the anions apart, and each hydrogen on an anion near its face. That potential, with D3's dispersion, laid the sheet on the film and set the stack's height. Then r²SCAN+rVV10 relaxed its atoms for up to about eight steps at Γ, and r²SCAN at one other k-point lined up the sheet and the film's middle by the potentials at their atoms. The insulator's edges are medians over 6 cells of the glass alone, which PET-MAD quenched and r²SCAN relaxed. They are from PBE0 with 1/ε∞ of exact exchange, in one snapshot of PET-MAD's zero-point and 300 K vibrations. The sheet is cut from the 2H crystal, as r²SCAN+rVV10 relaxes that. Its edges are the free sheet's in HSE06, each moved as spin–orbit coupling moves r²SCAN's. The code is our DFT code, but for the crystal, the spin–orbit shifts and the glass's ε∞, which are VASP's.", "check_against_measurements": {"summary": "This method failed its check, against 20 barriers for holes by photoemission on MoS₂ and WS₂ of one or more layers. A change of insulator was 1.31 eV off (root mean square), where 0.5 was allowed and predicting no change gives 1.28. The values were 1.0 eV off, and the worst, one each of TiO₂ and ZnO, 2.5 eV. Three changes of channel on silica were 0.95 eV off, against 0.57. Six conduction edges by internal photoemission were from 0.4 eV too low to 1.4 eV too high. These figures are from before hydrogen was tethered to the anions in the melt. The channel's gap, which the barrier for electrons subtracts, is unchecked, as are the density, the permittivity and the bonds.", "properties": {}}, "caveats": ["The barriers rest on the dipoles of the film's faces, which the potential and the assumed amount of hydrogen set, and the standard errors leave that out. The potential feels no long-range field, and nothing keeps a film unpolarised. So a stack's barriers are for the film's middle, between faces whose own can differ by 2 eV. An insulator that is grown on a sheet may meet it quite differently, and its screening of the sheet's gap isn't included.", "A stack has a gap if r²SCAN gives it over 0.3 eV at its one k-point. The others are averaged in, and the mean is unsound if they are the majority.", "By our own rule, a cell is partly crystallised if its cations' strongest Bragg peak is over half a perfect crystal's. Glassy ones have 0.15 to 0.4 of it, and some lie between.", "The hybrid's gaps of these glasses can miss those of real films by about 2 eV either way. Silica's is 9.9 eV against a measured 8.9 (Afanas'ev and Stesmans, 2000).", "The quick quench leaves defects in some films, such as molecules of water, or silicon with under four anions."], "against_photoemission": "This very pair wasn't compared. In the check's Al₂O₃ on monolayer WS₂, the barrier for holes is 0.32 eV above one group's measured value. This design may miss by another amount.", "this_stack": {"electron_barrier_ev": 0.882, "hole_barrier_ev": 3.09, "r2scan_gap_at_one_k_point_ev": 1.744}, "mean_of_all_stacks": {"electron_barrier_ev": 0.918, "hole_barrier_ev": 3.051, "percent_with_a_gap": 100.0}, "partly_crystallised": false, "strongest_bragg_peak_of_the_cations": 0.246, "closest_pair_across_without_hydrogen": {"atoms": "S–O", "angstrom": 3.02}, "hydrogens_on_no_anion": 0, "oxygens_with_two_or_more_hydrogens": 2, "quench_ps": 13.8, "structure_from_learned_potential": {"lattice_angstrom": [[10.97, 0.0, 0.0], [-5.485, 9.5, 0.0], [0.0, 0.0, 25.092]], "sites_fractional": [["W", 0.1558, 0.65, 0.052], ["S", 0.8226, 0.3167, 0.9903], ["S", 0.8239, 0.3186, 0.1146], ["W", 0.3232, 0.9852, 0.0519], ["S", 0.9886, 0.6499, 0.9899], ["S", 0.9896, 0.6513, 0.114], ["W", 0.1558, 0.1499, 0.0513], ["S", 0.822, 0.8177, 0.9902], ["S", 0.8241, 0.817, 0.1148], ["W", 0.323, 0.4846, 0.0519], ["S", 0.9887, 0.1501, 0.9898], ["S", 0.992, 0.1518, 0.1145], ["W", 0.4917, 0.8176, 0.0534], ["S", 0.1561, 0.4838, 0.9897], ["S", 0.1566, 0.4846, 0.1141], ["W", 0.4893, 0.3168, 0.0516], ["S", 0.1567, 0.9835, 0.9891], ["S", 0.1549, 0.9832, 0.1132], ["W", 0.6563, 0.6512, 0.0526], ["S", 0.3231, 0.3178, 0.9892], ["S", 0.3218, 0.3166, 0.1128], ["W", 0.8232, 0.984, 0.0529], ["S", 0.4907, 0.6517, 0.9903], ["S", 0.4889, 0.6487, 0.115], ["W", 0.6559, 0.1505, 0.0529], ["S", 0.3265, 0.8183, 0.9913], ["S", 0.3216, 0.8173, 0.1142], ["W", 0.8229, 0.4836, 0.0522], ["S", 0.4904, 0.1508, 0.9898], ["S", 0.4883, 0.1517, 0.1146], ["W", 0.9893, 0.8172, 0.0515], ["S", 0.6567, 0.4849, 0.9899], ["S", 0.6555, 0.4827, 0.1137], ["W", 0.9899, 0.3172, 0.0523], ["S", 0.6567, 0.984, 0.9909], ["S", 0.6573, 0.985, 0.1157], ["O", 0.7707, 0.2719, 0.5789], ["O", 0.3378, 0.0321, 0.3145], ["O", 0.1501, 0.9282, 0.6926], ["O", 0.5256, 0.4463, 0.6708], ["Al", 0.9457, 0.5873, 0.6519], ["O", 0.1333, 0.8932, 0.4949], ["O", 0.1037, 0.2081, 0.6824], ["Al", 0.2091, 0.0044, 0.7582], ["O", 0.2422, 0.1282, 0.2146], ["O", 0.1763, 0.587, 0.8129], ["Al", 0.3615, 0.1865, 0.5812], ["O", 0.3059, 0.2472, 0.3036], ["O", 0.3117, 0.1664, 0.6583], ["Al", 0.2476, 0.4044, 0.5687], ["O", 0.3487, 0.3949, 0.7469], ["Ti", 0.5234, 0.6679, 0.4957], ["O", 0.9701, 0.6258, 0.4196], ["O", 0.794, 0.5049, 0.6985], ["O", 0.7173, 0.5415, 0.4006], ["O", 0.433, 0.5703, 0.8339], ["Al", 0.9919, 0.0989, 0.7426], ["O", 0.9926, 0.4588, 0.6289], ["O", 0.9029, 0.8404, 0.4141], ["Al", 0.0078, 0.5328, 0.3687], ["O", 0.64, 0.7649, 0.441], ["Ti", 0.2865, 0.514, 0.386], ["Al", 0.746, 0.5677, 0.5438], ["O", 0.0826, 0.6548, 0.7056], ["O", 0.3884, 0.1356, 0.7517], ["Al", 0.7959, 0.1999, 0.7548], ["Al", 0.4227, 0.0999, 0.6838], ["Al", 0.7968, 0.9327, 0.4329], ["Al", 0.0372, 0.767, 0.8435], ["Al", 0.5385, 0.4923, 0.399], ["O", 0.7052, 0.0411, 0.4387], ["Al", 0.5161, 0.1729, 0.8024], ["O", 0.6089, 0.9937, 0.6214], ["O", 0.5978, 0.3559, 0.8093], ["Al", 0.0997, 0.139, 0.3787], ["O", 0.7944, 0.5323, 0.6049], ["Al", 0.8667, 0.2073, 0.4343], ["Al", 0.3251, 0.8996, 0.8467], ["O", 0.8163, 0.7455, 0.315], ["O", 0.0836, 0.4132, 0.7275], ["O", 0.1856, 0.8757, 0.8032], ["Ti", 0.4459, 0.9194, 0.5756], ["O", 0.5914, 0.7383, 0.6399], ["O", 0.9304, 0.6217, 0.8041], ["O", 0.6567, 0.9298, 0.7173], ["Ti", 0.9797, 0.1156, 0.547], ["O", 0.7891, 0.5574, 0.2251], ["Al", 0.6322, 0.2589, 0.5378], ["O", 0.5513, 0.3115, 0.5835], ["O", 0.6523, 0.5847, 0.7743], ["Ti", 0.303, 0.2825, 0.4612], ["Ti", 0.0918, 0.0388, 0.6537], ["Al", 0.9633, 0.8526, 0.4798], ["O", 0.6113, 0.101, 0.7709], ["Al", 0.9024, 0.6808, 0.268], ["Al", 0.2116, 0.8054, 0.6689], ["Al", 0.537, 0.974, 0.4675], ["Al", 0.3046, 0.3072, 0.2356], ["O", 0.2736, 0.8023, 0.5354], ["O", 0.6295, 0.6291, 0.5372], ["O", 0.0566, 0.0399, 0.3191], ["O", 0.1031, 0.0568, 0.5822], ["O", 0.4745, 0.4229, 0.2162], ["O", 0.3762, 0.0275, 0.6044], ["Al", 0.3544, 0.6526, 0.8017], ["O", 0.8702, 0.3626, 0.4064], ["Al", 0.7107, 0.1728, 0.6385], ["O", 0.3373, 0.7631, 0.6304], ["O", 0.2548, 0.8764, 0.2336], ["Al", 0.873, 0.6931, 0.3742], ["O", 0.0119, 0.859, 0.2478], ["Ti", 0.439, 0.2185, 0.3335], ["O", 0.9253, 0.2498, 0.5016], ["O", 0.907, 0.7038, 0.5209], ["Al", 0.04, 0.337, 0.6644], ["Al", 0.9043, 0.9148, 0.2853], ["Al", 0.0878, 0.7483, 0.5434], ["O", 0.8517, 0.038, 0.5947], ["O", 0.9523, 0.8328, 0.8801], ["O", 0.1493, 0.5201, 0.3488], ["O", 0.2014, 0.3195, 0.4002], ["O", 0.303, 0.6278, 0.4423], ["O", 0.903, 0.9723, 0.4949], ["O", 0.3338, 0.5713, 0.5415], ["O", 0.4075, 0.7018, 0.7329], ["O", 0.1136, 0.079, 0.7775], ["O", 0.9111, 0.9577, 0.6878], ["O", 0.0745, 0.7448, 0.6142], ["O", 0.7292, 0.4178, 0.4997], ["Ti", 0.3425, 0.3532, 0.6748], ["Ti", 0.9587, 0.3882, 0.5583], ["O", 0.4275, 0.8383, 0.8152], ["O", 0.1871, 0.3634, 0.223], ["O", 0.3576, 0.1715, 0.5069], ["O", 0.2015, 0.0965, 0.4226], ["O", 0.2761, 0.4793, 0.6466], ["Ti", 0.1953, 0.0203, 0.2707], ["O", 0.3265, 0.2689, 0.8448], ["O", 0.4658, 0.3051, 0.3991], ["Al", 0.6505, 0.4074, 0.6467], ["O", 0.1783, 0.7803, 0.8885], ["O", 0.6035, 0.2279, 0.671], ["Ti", 0.0412, 0.523, 0.7637], ["O", 0.8476, 0.373, 0.7754], ["O", 0.8474, 0.2084, 0.6823], ["O", 0.5096, 0.835, 0.5137], ["O", 0.4448, 0.4785, 0.4597], ["Al", 0.2854, 0.0202, 0.4621], ["O", 0.8124, 0.9827, 0.2555], ["O", 0.5934, 0.3211, 0.2934], ["O", 0.0622, 0.3078, 0.589], ["O", 0.8876, 0.1295, 0.7823], ["O", 0.4525, 0.5521, 0.3567], ["Al", 0.2525, 0.6478, 0.5059], ["O", 0.3803, 0.9265, 0.7059], ["O", 0.5513, 0.0817, 0.5231], ["O", 0.4014, 0.9773, 0.4339], ["O", 0.9314, 0.1053, 0.401], ["Al", 0.8098, 0.4728, 0.4376], ["O", 0.1846, 0.2842, 0.5089], ["O", 0.3352, 0.3289, 0.5931], ["Ti", 0.726, 0.9165, 0.6566], ["Ti", 0.409, 0.6645, 0.6626], ["O", 0.063, 0.5618, 0.5233], ["Ti", 0.4746, 0.4528, 0.7999], ["Ti", 0.7596, 0.5019, 0.7725], ["O", 0.4252, 0.0766, 0.8583], ["Al", 0.6223, 0.4347, 0.2408], ["Al", 0.5049, 0.9124, 0.7498], ["O", 0.9523, 0.6177, 0.323], ["H", 0.3459, 0.9024, 0.2483], ["H", 0.0885, 0.3021, 0.2289], ["H", 0.2609, 0.8688, 0.1952], ["H", 0.7317, 0.925, 0.2339], ["H", 0.1739, 0.7157, 0.9152], ["H", 0.3504, 0.2017, 0.8607], ["H", 0.8825, 0.8497, 0.8644], ["H", 0.24, 0.211, 0.8235]]}, "structure_after_r2scan": {"lattice_angstrom": [[10.97, 0.0, 0.0], [-5.485, 9.5, 0.0], [0.0, 0.0, 25.092]], "sites_fractional": [["W", 0.1245, 0.6106, 0.0574], ["S", 0.7919, 0.2779, 0.9947], ["S", 0.7927, 0.279, 0.12], ["W", 0.2922, 0.9466, 0.0575], ["S", 0.9585, 0.6115, 0.9945], ["S", 0.9581, 0.6117, 0.1197], ["W", 0.1253, 0.1118, 0.0566], ["S", 0.7919, 0.7787, 0.9946], ["S", 0.7925, 0.7782, 0.1199], ["W", 0.2922, 0.446, 0.0569], ["S", 0.9583, 0.1117, 0.9944], ["S", 0.9598, 0.1122, 0.1198], ["W", 0.4611, 0.7785, 0.0581], ["S", 0.1253, 0.4453, 0.9944], ["S", 0.1257, 0.4451, 0.1199], ["W", 0.4578, 0.278, 0.0565], ["S", 0.1262, 0.9455, 0.9943], ["S", 0.1243, 0.9451, 0.1194], ["W", 0.6254, 0.6118, 0.0573], ["S", 0.2917, 0.2791, 0.9939], ["S", 0.291, 0.2784, 0.1186], ["W", 0.7928, 0.9454, 0.0574], ["S", 0.4598, 0.6129, 0.9947], ["S", 0.459, 0.6109, 0.1202], ["W", 0.6255, 0.112, 0.0576], ["S", 0.2946, 0.779, 0.9965], ["S", 0.2919, 0.7783, 0.1196], ["W", 0.7918, 0.4447, 0.0571], ["S", 0.459, 0.1114, 0.9946], ["S", 0.459, 0.1133, 0.1201], ["W", 0.9588, 0.7786, 0.0569], ["S", 0.6254, 0.4454, 0.9943], ["S", 0.6235, 0.4431, 0.1189], ["W", 0.9592, 0.2787, 0.0572], ["S", 0.6259, 0.9453, 0.9951], ["S", 0.6271, 0.9461, 0.1204], ["O", 0.7859, 0.2874, 0.5769], ["O", 0.3074, 0.015, 0.3216], ["O", 0.165, 0.9442, 0.6902], ["O", 0.5415, 0.4656, 0.668], ["Al", 0.9612, 0.6042, 0.6491], ["O", 0.1475, 0.9074, 0.4899], ["O", 0.1167, 0.2244, 0.6802], ["Al", 0.2224, 0.0193, 0.7562], ["O", 0.2389, 0.1168, 0.2261], ["O", 0.189, 0.6014, 0.8104], ["Al", 0.3762, 0.2023, 0.5784], ["O", 0.2773, 0.2518, 0.3196], ["O", 0.3268, 0.1827, 0.6563], ["Al", 0.2622, 0.4217, 0.5677], ["O", 0.3633, 0.4092, 0.7447], ["Ti", 0.5374, 0.6867, 0.4917], ["O", 0.982, 0.6397, 0.4155], ["O", 0.8095, 0.5207, 0.6957], ["O", 0.7262, 0.5485, 0.3994], ["O", 0.448, 0.5873, 0.8309], ["Al", 0.005, 0.1146, 0.7405], ["O", 0.0071, 0.4749, 0.6262], ["O", 0.9101, 0.849, 0.4115], ["Al", 0.0191, 0.5459, 0.3645], ["O", 0.6528, 0.7858, 0.4379], ["Ti", 0.3007, 0.5296, 0.3859], ["Al", 0.7613, 0.5854, 0.5409], ["O", 0.0985, 0.6716, 0.7027], ["O", 0.4017, 0.1499, 0.7496], ["Al", 0.8097, 0.2163, 0.7529], ["Al", 0.4375, 0.1162, 0.6817], ["Al", 0.8152, 0.9509, 0.4284], ["Al", 0.0508, 0.7816, 0.842], ["Al", 0.5478, 0.4988, 0.3977], ["O", 0.726, 0.0606, 0.4362], ["Al", 0.53, 0.1884, 0.8002], ["O", 0.6232, 0.0102, 0.6191], ["O", 0.6117, 0.3714, 0.8066], ["Al", 0.1225, 0.159, 0.3683], ["O", 0.8092, 0.5496, 0.6022], ["Al", 0.8897, 0.2242, 0.43], ["Al", 0.338, 0.9142, 0.8447], ["O", 0.8057, 0.7416, 0.3141], ["O", 0.0979, 0.4299, 0.7245], ["O", 0.1986, 0.8902, 0.801], ["Ti", 0.4616, 0.9359, 0.573], ["O", 0.6084, 0.7555, 0.6365], ["O", 0.9439, 0.6386, 0.8012], ["O", 0.6697, 0.9434, 0.7148], ["Ti", 0.9957, 0.1324, 0.544], ["O", 0.7456, 0.5342, 0.2298], ["Al", 0.6495, 0.277, 0.5356], ["O", 0.566, 0.3287, 0.5804], ["O", 0.6639, 0.5982, 0.7702], ["Ti", 0.3113, 0.2976, 0.4592], ["Ti", 0.1065, 0.0554, 0.6517], ["Al", 0.9772, 0.8675, 0.4762], ["O", 0.6249, 0.1167, 0.7681], ["Al", 0.8751, 0.6628, 0.2663], ["Al", 0.227, 0.822, 0.6659], ["Al", 0.5569, 0.9947, 0.4646], ["Al", 0.2641, 0.2846, 0.2482], ["O", 0.2889, 0.8203, 0.5326], ["O", 0.6436, 0.6449, 0.5325], ["O", 0.0517, 0.0189, 0.3171], ["O", 0.116, 0.0706, 0.5805], ["O", 0.4268, 0.4158, 0.2268], ["O", 0.3918, 0.0448, 0.6019], ["Al", 0.367, 0.667, 0.7986], ["O", 0.8873, 0.3773, 0.4028], ["Al", 0.7244, 0.1887, 0.6363], ["O", 0.3524, 0.7798, 0.6273], ["O", 0.2372, 0.8344, 0.2424], ["Al", 0.8788, 0.7016, 0.3719], ["O", 0.9899, 0.8366, 0.2424], ["Ti", 0.4085, 0.2033, 0.3414], ["O", 0.9431, 0.2685, 0.4986], ["O", 0.9227, 0.7222, 0.5189], ["Al", 0.0519, 0.3517, 0.662], ["Al", 0.8964, 0.9079, 0.2821], ["Al", 0.1031, 0.7663, 0.5403], ["O", 0.8661, 0.0547, 0.5918], ["O", 0.9656, 0.8454, 0.8792], ["O", 0.1689, 0.5442, 0.3479], ["O", 0.206, 0.3372, 0.4033], ["O", 0.3274, 0.6497, 0.4418], ["O", 0.9214, 0.9909, 0.4911], ["O", 0.3483, 0.5888, 0.5404], ["O", 0.4208, 0.7159, 0.7298], ["O", 0.127, 0.0941, 0.7746], ["O", 0.9254, 0.9745, 0.6857], ["O", 0.09, 0.7616, 0.6113], ["O", 0.7484, 0.4352, 0.4977], ["Ti", 0.3583, 0.3697, 0.6722], ["Ti", 0.9731, 0.4046, 0.5554], ["O", 0.4396, 0.8528, 0.8119], ["O", 0.1163, 0.2995, 0.2395], ["O", 0.3644, 0.1838, 0.5049], ["O", 0.2197, 0.1145, 0.4168], ["O", 0.2923, 0.4962, 0.6441], ["Ti", 0.1747, 0.9785, 0.2705], ["O", 0.339, 0.2847, 0.8427], ["O", 0.4738, 0.3133, 0.4026], ["Al", 0.6653, 0.4248, 0.644], ["O", 0.1921, 0.7947, 0.8864], ["O", 0.6176, 0.2451, 0.6683], ["Ti", 0.0548, 0.5394, 0.761], ["O", 0.8615, 0.3891, 0.7732], ["O", 0.8606, 0.2236, 0.6801], ["O", 0.527, 0.8558, 0.512], ["O", 0.455, 0.4931, 0.458], ["Al", 0.3008, 0.0372, 0.4588], ["O", 0.8216, 0.9954, 0.2541], ["O", 0.5463, 0.2991, 0.2952], ["O", 0.0751, 0.3234, 0.5875], ["O", 0.9017, 0.1464, 0.7801], ["O", 0.462, 0.5578, 0.3551], ["Al", 0.2678, 0.6647, 0.5043], ["O", 0.3958, 0.9428, 0.7028], ["O", 0.5677, 0.1003, 0.5206], ["O", 0.4234, 0.0027, 0.4305], ["O", 0.9511, 0.1211, 0.3948], ["Al", 0.8251, 0.4849, 0.4347], ["O", 0.1958, 0.2979, 0.5091], ["O", 0.3471, 0.3425, 0.5916], ["Ti", 0.7417, 0.9337, 0.6541], ["Ti", 0.4256, 0.6817, 0.6593], ["O", 0.078, 0.5793, 0.5206], ["Ti", 0.4883, 0.4677, 0.7979], ["Ti", 0.7732, 0.5176, 0.7696], ["O", 0.4384, 0.0916, 0.8556], ["Al", 0.5766, 0.423, 0.2461], ["Al", 0.5185, 0.9279, 0.7471], ["O", 0.9499, 0.6187, 0.3191], ["H", 0.3184, 0.8432, 0.2609], ["H", 0.0226, 0.2179, 0.2371], ["H", 0.2407, 0.8068, 0.2056], ["H", 0.7369, 0.9528, 0.2333], ["H", 0.189, 0.7389, 0.9165], ["H", 0.362, 0.2177, 0.8592], ["H", 0.8959, 0.8645, 0.8649], ["H", 0.2526, 0.2268, 0.8214]]}, "definitions": "The barrier for holes is the channel's valence edge less the insulator's, and that for electrons is the insulator's conduction edge less the channel's. By our own rule, the glass's valence edge passes over one filled level for every 20 anions, which in oxides usually puts it 0.2 to 0.7 eV under the highest, and with nitrogen can put it further. Its conduction edge passes over up to as many empty levels that are spread over fewer than ten atoms.", "run_times": ["r²SCAN and HSE06 on the channel in our DFT code, 2 runs (3 to 12 atoms): 22 to 28 s each on 16 vCPUs (AMD EPYC, Intel Xeon).", "melt, quench and vibrations of the glass with PET-MAD, 6 runs (114 atoms): 2,612 to 3,048 s each on 4 vCPUs (AMD EPYC).", "r²SCAN relaxation of the glass in our DFT code, 6 runs (114 atoms): 104 to 600 s each on 16 vCPUs (AMD EPYC, Intel Xeon).", "levels of the glass in our DFT code, once with HSE06 and twice with dielectric-dependent PBE0, 6 runs (114 atoms): 201 to 953 s each on 16 vCPUs (AMD EPYC).", "melt and quench of the film with PET-MAD, 16 runs (142 atoms): 2,264 to 2,552 s each on 4 vCPUs (AMD EPYC).", "relaxation of the sheet on the film with PET-MAD and D3, 16 runs (178 atoms): 269 to 775 s each on 4 vCPUs (AMD EPYC, Intel Xeon).", "r²SCAN+rVV10 relaxation of the stack in our DFT code, 16 runs (178 atoms): 60 to 148 s each on 16 vCPUs (AMD EPYC, Intel Xeon)."]}